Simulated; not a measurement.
{"formula": "SrMg2Pt", "space_group": "Cmcm", "property": "plasma frequency and Fermi velocity", "method": {"name": "r²SCAN", "program": "The DFT code and BoltzTraP2 26.3.1", "known_error": "In our tests on 28 metals, its plasma frequencies missed the measured ones by 13% in the median and were mostly too high, most of all in the magnets Fe and FeSn, at 1.7 and 2.6 times the measured."}, "notes": ["BoltzTraP2 interpolated the bands from 1212 irreducible k-points. The sums over the Fermi surface are at 300 K, without spin–orbit coupling. The plasma frequency is Drude's, unscreened. All electrons are taken to have one mean free path λ, which isn't calculated. Correlations that make electrons heavier are left out."], "caution": "Some of these results are doubtful; see the notes after them.", "values": {"plasma_frequency_eV": 4.2, "rms_fermi_velocity_1e5_m_per_s": 5.41, "resistivity_times_mean_free_path_1e-16_ohm_m2": 17.6, "lowest_plasma_frequency_eV": 3.32, "highest_plasma_frequency_eV": 5.08, "resistivity_times_mean_free_path_along_best_axis_1e-16_ohm_m2": 13.2, "resistivity_times_mean_free_path_along_worst_axis_1e-16_ohm_m2": 26.7}, "structure": {"cell": {"a": 4.34, "b": 11.297, "c": 8.13}, "sites": [["Sr", "4c", 0, 0.0514, 0.25], ["Mg", "8f", 0, 0.3296, 0.0618], ["Pt", "4c", 0, 0.7691, 0.25]], "relaxed_in": "r²SCAN", "starting_structure": "a calculated one from the Materials Cloud three-dimensional crystals database, as copied in the data set Massive Atomic Diversity"}, "ground_state": {"method": "r²SCAN", "program": "dft", "energy_above_hull_meV_per_atom": 0, "magnetic_order": "none"}, "notes_on_the_results": {"notes": ["The plasma frequency is 5.08 eV along c, 4.01 along a and 3.32 along b, with a root mean square of 4.20.", "The resistivity times λ is 13.2 × 10⁻¹⁶ Ω m² along c, 17.6 along a and 26.7 along b, with a harmonic mean of 17.6.", "These figures aren't quite converged: between the two densest k-meshes that were used, the lowest, the middle and the highest plasma frequency differ by 0.19, 0.07 and 0.10 eV, and their root mean square by 3%."]}, "run_times": {"this_property": ["r²SCAN single point with band energies (8 atoms, 240 k-points, bands at 83 k-points): 13 s on 4 vCPUs (AMD EPYC).", "r²SCAN single point with band energies, 6 runs (8 atoms, 240 k-points): from 12 s (bands at 193 k-points) to 58 s (bands at 1,212 k-points) on 16 vCPUs (AMD EPYC), summing to 2.5 min.", "BoltzTraP2, band interpolation and Boltzmann transport, 4 runs (8 atoms, 5 bands): from 4 s (83 irreducible k-points) to 8 s (1,212 irreducible k-points) on 4 vCPUs (AMD EPYC), summing to 22 s.", "Together these used 42 vCPU-minutes."]}}